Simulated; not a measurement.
{"formula": "Ba2AsN2", "space_group": "C2/m", "property": "altermagnetism and spin splitting", "method": {"name": "r²SCAN+rVV10", "program": "dft", "known_error": "Its classing of a given order agreed with a second analysis for all 137 antiferromagnets in our tests, so it is as sure as the calculated order and structure."}, "notes": ["The remaining notes are on the crystal's structure and ground state.", "r²SCAN+rVV10 can choose the wrong magnetic order, or give one to a crystal that really has none."], "caution": "The crystal's structure or ground state is in some doubt; see the notes after the results.", "values": {"is_altermagnet": false, "largest_spin_moment_within_a_sphere_μB": 0.13}, "structure": {"cell": {"a": 7.978, "b": 4.958, "c": 7.324, "beta": 110.43}, "sites": [["Ba", "4i", 0.2639, 0, 0.7508], ["As", "2a", 0, 0, 0], ["N", "4h", 0, 0.3815, 0.5]], "relaxed_in": "r²SCAN+rVV10", "starting_structure": "a calculated one from the Alexandria database"}, "ground_state": {"method": "r²SCAN+rVV10", "program": "dft", "energy_above_hull_meV_per_atom": 85, "magnetic_order": "antiferromagnetic"}, "notes_on_the_results": {"notes": ["In the calculated order, spins are parallel out to 3.78 Å, and opposed in all of the N–N pairs at 4.20 Å and in all at 4.70 Å. The real crystal's pattern can be another.", "It isn't an altermagnet, since a translation takes one spin's atoms to the other's, which makes the two spins' bands the same at every k-point. None of the orders that were searched is one.", "The remaining notes are on the crystal's structure and ground state.", "The crystal's relaxation moved far from the starting structure.", "The crystal's relaxation began in space group C2/c with 10 atoms in the primitive cell, and ended within 0.03 Å of the higher symmetry of space group C2/m.", "In r²SCAN+rVV10, a gap as narrow as this crystal's is often half the real one, or less."]}}